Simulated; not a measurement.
{"formula": "La3CoO7", "space_group": "Cmcm", "property": "electric field gradients and quadrupole couplings", "method": {"name": "r²SCAN+U (U = 2.3 eV on Co)", "program": "dft", "known_error": "In our tests on 74 crystals, none a known magnet or with a U, 83 quadrupole couplings lay typically 10% from the measured ones, but small ones can be far off, and in four salts with nearly degenerate d orbitals Fe's Mössbauer splittings were mostly 1.6 to 3 times too large."}, "notes": ["The gradients are for atoms at rest. Vzz is the tensor's principal value of largest size. A coupling is the size of eQVzz/h, for the isotope's tabulated quadrupole moment Q (Stone, IAEA, INDC(NDS)-0833, 2021). A site's number counts its element's sites in the structure's order.", "The gradients are those of the magnetic state, whose order, uneven filling of the orbitals or slight distortion can give a site a gradient or an asymmetry that the structure's symmetry forbids. Where it makes a site's atoms differ, the largest is given. An NQR line leaves out the hyperfine field of that order, which would split it.", "The remaining notes are on the crystal's structure and ground state.", "r²SCAN+U can choose the wrong magnetic order, or give one to a crystal that really has none."], "caution": "Some of these results are doubtful; see the notes after them.", "structure": {"cell": {"a": 11.29, "b": 7.21, "c": 7.522}, "sites": [["La", "4a", 0, 0, 0], ["La", "8g", 0.2112, 0.3393, 0.25], ["Co", "4b", 0, 0.5, 0], ["O", "4c", 0, 0.4184, 0.25], ["O", "8g", 0.1304, 0.039, 0.25], ["O", "16h", 0.1189, 0.3261, 0.5428]], "relaxed_in": "r²SCAN+U (U = 2.3 eV on Co)", "starting_structure": "a guess, made by putting other elements into another crystal's structure, and relaxing or resizing it with learned potentials"}, "values": {"sites": {"La1": {"Vzz_1e21_V_per_m2": -18.3, "asymmetry": 0.93, "isotope": "139La", "quadrupole_coupling_size_MHz": 91.0, "highest_NQR_line_MHz": 17.7}, "La2": {"Vzz_1e21_V_per_m2": -26.2, "asymmetry": 0.31, "isotope": "139La", "quadrupole_coupling_size_MHz": 130, "highest_NQR_line_MHz": 27.7}, "Co": {"Vzz_1e21_V_per_m2": 12.4, "asymmetry": 0.81, "Vzz_axis": "along a", "isotope": "59Co", "quadrupole_coupling_size_MHz": 126, "highest_NQR_line_MHz": 25.1}, "O1": {"Vzz_1e21_V_per_m2": 14.6, "asymmetry": 0.18, "isotope": "17O", "quadrupole_coupling_size_MHz": 9.02, "highest_NQR_line_MHz": 2.69}, "O2": {"Vzz_1e21_V_per_m2": 1.04, "asymmetry": 0.94, "isotope": "17O", "quadrupole_coupling_size_MHz": 0.643, "highest_NQR_line_MHz": 0.172}, "O3": {"Vzz_1e21_V_per_m2": 10.4, "asymmetry": 0.12, "isotope": "17O", "quadrupole_coupling_size_MHz": 6.44, "highest_NQR_line_MHz": 1.93}}}, "ground_state": {"method": "r²SCAN+U", "program": "dft", "energy_above_hull_meV_per_atom": 124, "magnetic_order": "ferromagnetic", "kind_of_order_is_decided_in_this_method": false}, "notes_on_the_results": {"notes": ["By Löwdin's projections, Co's d orbitals hold 6.96 electrons, and dxy + dx²−y² − (dxz + dyz)/2 − dz² is +0.47, with z along the axis of Vzz. These counts move charge from anions to cations, so they compare only between sites with like neighbours, and to about 0.03 electron. A positive imbalance makes Vzz more positive, but uneven p orbitals, which aren't counted, often outweigh it.", "At La1, La2, O1, O2 and O3, a coarser mesh of k-points may change the gradient by up to a quarter, or by 0.04 × 10²¹ V/m² where it is small.", "Where the asymmetry is near 1, Vzz's sign and axis say little.", "The remaining notes are on the crystal's structure and ground state.", "The magnetic order is undecided, since the lowest states are too close to rank with confidence.", "The electrons with a U may settle in several states, and this is the lowest that a search found in this cell.", "The crystal comes out as a metal with its U, which suits insulators: a U favours moments, and an order of charges or orbitals that would open a gap can be missed."]}, "run_times": {"this_property": ["r²SCAN+U single point with electric field gradients, 2 runs (22 atoms, spin-polarised): 68 s (300 k-points) and 77 s (576 k-points) on 16 vCPUs (AMD EPYC).", "r²SCAN+U single point (22 atoms, 384 k-points, spin-polarised): 98 s on 16 vCPUs (AMD EPYC).", "Together these used 65 vCPU-minutes."]}}